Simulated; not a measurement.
{"formula": "TiAl", "space_group": "P4/mmm", "property": "a calculation that gave no result", "of": {"calculation": "a search for hops corrected by DFT", "settings": {"ion": "Al", "by": "vacancy", "directions": 1}}, "method": {"name": "a search for hops corrected by DFT, for the crystal as relaxed in r²SCAN", "program": "UPET 0.3.1, and the DFT code"}, "caution": "The crystal's structure or ground state is in some doubt; see the notes after the results.", "structure": {"cell": {"a": 2.81, "c": 4.075}, "sites": [["Ti", "1a", 0, 0, 0], ["Al", "1d", 0.5, 0.5, 0.5]], "relaxed_in": "r²SCAN", "starting_structure": "a calculated one from the Materials Project"}, "ground_state": {"method": "r²SCAN", "program": "dft", "energy_above_hull_meV_per_atom": 0, "magnetic_order": "antiferromagnetic", "kind_of_order_is_decided_in_this_method": false}, "notes_on_the_results": {"notes": ["No barrier is given for Al by vacancies, since one candidate hop was only screened, and not followed to its saddle, and the learned potential errs too much for this defect to be sure that this hop isn't the lowest. The search ran in the learned potential PET-OMat, in a supercell of 64 atoms that repeats every 11.2 Å, with the crystal's lattice held. The vacancy is neutral, since the crystal is a metal. Energies are counted from the vacancy's lowest form, and the potential's values, with the same correction for the cell's size, are in brackets. Those come from structures that the potential relaxed and DFT didn't. The hop calculated in r²SCAN is one of 2.81 Å along a, with its saddle at 1.13 eV (1.18). For the lowest vacancy, DFT's energy is that of a structure which the potential relaxed and DFT didn't. The potential's own energies, on structures that it relaxed and DFT didn't, give 1.18 eV. Taken as they stand, DFT's give a path in the ab plane at 1.13 eV, which includes +0.01 eV for the cell's size, from structures that the potential relaxed and DFT didn't. That figure fails a check, so it may be far off, and doesn't count as a value. In the supercell the potential has 1.17 eV for the saddle that limits its own easiest path, and on the same structures, with no atom moved, a second potential, MACE-MPA-0, has 1.05 eV.", "The remaining notes are on the crystal's structure and ground state.", "The magnetic order is undecided, since the lowest states are too close to rank with confidence. Only some starts reach its moments, and DFT often gives such a metal moments that the real one lacks, so this one's may not be real."]}, "run_times": {"this_calculation": ["The learned potential PET-OMat, relaxations and nudged elastic bands for a vacancy's hops (63 atoms, at least 1 path, minima and saddles relaxed again with 319 atoms): 7.0 min on 16 vCPUs (Intel Xeon).", "The learned potential PET-OMat, finite-difference Hessian to precondition DFT's steps, 2 runs (63 atoms): 49 to 52 s each on 4 vCPUs (AMD EPYC).", "r²SCAN single point (63 atoms, 75 k-points, spin-polarised): 13 min on 16 vCPUs (Intel Xeon).", "r²SCAN single point, 3 runs (63 atoms, 75 k-points, spin-polarised): 18 to 26 min each on 32 vCPUs (AMD EPYC), summing to 65 min.", "r²SCAN single point, with its SCF unconverged, 3 runs (63 atoms, 75 k-points, spin-polarised): 21 to 24 min each on 16 vCPUs (Intel Xeon), summing to 66 min.", "Together these used 58 vCPU-hours."]}}